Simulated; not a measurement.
{"formula": "CoTiO3", "space_group": "R-3", "property": "the electronic and static permittivities, Born charges and optical vibrations at Γ", "method": {"name": "the dielectric response, starting from the crystal as relaxed in r²SCAN+D4", "program": "our DFT code", "run_in": "PBEsol+U", "as_run": ["Perturbation theory here doesn't take r²SCAN+D4 with spin, so the crystal was relaxed again in PBEsol+U, with a U of 3.32 eV on Co. Its cell is then 0.4% larger, and its gap on the k-mesh is 2.42 eV."], "in_general": "Perturbation theory gives the electronic permittivity and Born charges, without dispersion corrections. Where it can't take the ground state's functional, the crystal is relaxed in another. Harmonic vibrations give the ions' part. Against measurements, r²SCAN's electronic permittivity was typically 5% off (HSE06's 2%), at worst 31% high or 66% low, and the top frequency 3%. Across 120 crystals, r²SCAN's static permittivity was typically 4% off below 20, and 21% above. Our DFT code gives the electrons' response and force constants. A repeat uses VASP. Our own scripts take slopes where VASP gives only forces or Berry phases, impose symmetry and sum rules, find the modes, and apply Gonze and Lee's formulas.", "caveats": ["In our tests on other crystals, without a U, PBEsol's electronic permittivity was typically 10% above measurement, and more at narrow gaps."]}, "notes": ["Our DFT code calculated the response to a field and the vibrations at Γ by perturbation theory in PBEsol+U, for the relaxed crystal, in its magnetic order."], "structure": {"cell": {"a": 5.043, "c": 13.792}, "sites": [["Co", "6c", 0, 0, 0.1443], ["Ti", "6c", 0, 0, 0.3553], ["O", "18f", 0.0188, 0.3696, 0.9202]], "relaxed_in": "r²SCAN+D4", "starting_structure": "a measured one from the Crystallography Open Database"}, "values": {"electronic_permittivity": 6.6, "static_permittivity": 22.8, "refractive_index": 2.569, "birefringence": 0.196, "lowest_optical_vibration_at_Γ_in_cm⁻¹": 166, "highest_vibration_at_Γ_without_the_longitudinal_shift_in_cm⁻¹": 679, "highest_vibration_at_Γ_with_the_longitudinal_shift_in_cm⁻¹": 727}, "notes_on_the_results": {"notes": ["Perturbation theory here doesn't take r²SCAN+D4 with spin, so the crystal was relaxed again in PBEsol+U, with a U of 3.32 eV on Co. Its cell is then 0.4% larger, and its gap on the k-mesh is 2.42 eV. In our tests on other crystals, without a U, PBEsol's electronic permittivity was typically 10% above measurement, and more at narrow gaps.", "Electronic permittivity ε∞, with the ions held: 6.93 in the plane of a and b and 5.93 along c, with a mean of 6.60. Well below the gap and above the vibrations, the mean gives a refractive index of 2.569, and the birefringence is 0.196, with the lower index for a field along c.", "Born charges in e, as means over directions: Co +2.46 (principal values +2.30, +2.30 and +2.79), Ti +5.20 (principal values +3.70, +5.95 and +5.95), O −2.55 (principal values −3.79, −2.50 and −1.38).", "Static permittivity, with the ions free and the cell held: 25.1 in the plane of a and b and 18.3 along c, with a mean of 22.8. Of the 16.2 that the ions add to the mean, 5.96 comes from the vibration at 290 cm⁻¹ (kinetic energy 74% O and 16% Co), 2.97 from that at 232 cm⁻¹ (51% Co and 46% O) and 2.44 from that at 505 cm⁻¹ (86% O and 13% Ti). The lowest vibration that adds 0.1 or more is at 225 cm⁻¹ (43% Co, 41% Ti and 16% O), and adds 1.33. The polar vibrations' mean frequency, weighted by what each adds and taken over inverse squares, is 299 cm⁻¹.", "Optical vibrations at Γ, without the longitudinal shift, run from 166 to 679 cm⁻¹, and number 27. The lowest one's kinetic energy is 88% Co and 11% Ti, and the highest one's 99% O. With the field that a long polar wave brings, the highest frequency in any direction is 727 cm⁻¹, and that vibration's kinetic energy is 69% O and 29% Ti."]}, "run_times": {"this_calculation": ["Our DFT code, PBEsol+U single point, 4 runs (20 atoms, spin-polarised): from 5 s (32 k-points, light settings) to 21 s (49 k-points) on 4 vCPUs, summing to 45 s.", "Our DFT code, PBEsol+U single point (20 atoms, 242 k-points, spin-polarised): 11 s on 16 vCPUs (Intel Xeon).", "Our DFT code, PBEsol+U search for the lowest filling of the orbitals, 2 runs (20 atoms, 16 k-points, spin-polarised, light settings): 7 to 83 s each on 4 vCPUs (Intel Xeon).", "Our DFT code, PBEsol+U relaxation (20 atoms, 49 k-points, spin-polarised, 5 steps): 14 s on 16 vCPUs (Intel Xeon).", "Our DFT code, PBEsol+U single point with band energies, 2 runs (20 atoms, 242 k-points, spin-polarised): 10 s (bands at 29 k-points) and 56 s (bands at 48 k-points) on 16 vCPUs.", "Our DFT code, PBEsol+U DFPT Γ-point phonons, permittivity and Born charges with their ground state (20 atoms, 81 k-points, 200-point k-mesh for the field's response in a reduced basis, spin-polarised): 12 min on 16 vCPUs (AMD EPYC).", "Together these used 3.8 vCPU-hours."]}}